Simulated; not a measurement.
{"formula": "BaLa5Sb6", "space_group": "C2/m", "property": "relaxed structure and formation energy", "method": {"name": "r²SCAN+rVV10", "program": "our DFT code"}, "notes": ["A learned potential took the relaxation's first steps, and DFT finished it. No distortion of lower symmetry was looked for, except any that an order of spins or orbitals brings, so the crystal may be unstable against one.", "The values with spin–orbit coupling rest on a further run, with no atom moved. All the others leave it out. In our tests on six compounds, our DFT code and VASP differed by 0.01 eV per atom on average in the coupling's effect on the formation energy.", "The hull is built from a list of measured and predicted phases of these elements, in the same method. Most of those were relaxed by a learned potential and then loosely by DFT, which in a few left the potential's cell as it was.", "The states at the Fermi level are averaged over about 0.1 eV.", "A label such as La1 counts that element's sites, in the structure's order.", "Our list of phases has no other structure of this formula, so none was compared."], "values": {"formation_energy_eV_per_atom": -1.414, "energy_above_hull_meV_per_atom": 56, "cohesive_energy_eV_per_atom": 4.76, "band_gap_eV": 0.0, "states_at_fermi_level_per_eV_per_atom": 0.48, "unenhanced_sommerfeld_coefficient_mJ_per_K2_per_mol_of_atoms": 1.12, "density_g_per_cm3": 6.0, "volume_Å3_per_atom": 36.04, "magnetic_order": "none", "formation_energy_with_spin_orbit_eV_per_atom": -1.426, "band_gap_with_spin_orbit_eV": 0.0, "dimensions_of_bonding": 3, "is_polar": false, "nearest_neighbours_Å": {"La–Sb": 3.2, "Ba–Sb": 3.41}, "neighbours": {"Ba": "6 Sb (2 at 3.41 and 4 at 3.42 Å) [octahedron]", "La1": "6 Sb (2 at 3.20 and 4 at 3.31 Å) [octahedron, angles 86 to 94°]", "La2": "6 Sb (4 at 3.29 and 2 at 3.30 Å) [octahedron, angles 88 to 94°]", "La3": "6 Sb (2 at 3.22, 2 at 3.29 and 2 at 3.32 Å) [octahedron, angles 88 to 95°]", "Sb1": "5 La (1 at 3.20, 2 at 3.29 and 2 at 3.30 Å) and 1 Ba at 3.41 Å", "Sb2": "5 La at 3.22 to 3.32 Å and 1 Ba at 3.42 Å"}, "lowest_mixture_of_other_formulas": [{"formula": "LaSb", "space_group": "Fm-3m", "share_of_atoms": 0.833, "formation_energy_eV_per_atom": -1.52, "structure_is_from": "the Materials Project"}, {"formula": "Ba5Sb4", "space_group": "Cmce", "share_of_atoms": 0.094, "formation_energy_eV_per_atom": -1.316, "structure_is_from": "the Materials Project"}, {"formula": "Ba3Sb4", "space_group": "Fdd2", "share_of_atoms": 0.073, "formation_energy_eV_per_atom": -1.104, "structure_is_by_analogy": true}], "energy_above_that_mixture_meV_per_atom": 56}, "structure": {"cell": {"a": 8.094, "b": 14.019, "c": 8.087, "beta": 109.54}, "sites": [["Ba", "2a", 0, 0, 0], ["La", "2d", 0, 0.5, 0.5], ["La", "4g", 0, 0.3322, 0], ["La", "4h", 0, 0.1632, 0.5], ["Sb", "4i", 0.2611, 0, 0.7448], ["Sb", "8j", 0.2407, 0.327, 0.7424]], "relaxed_in": "r²SCAN+rVV10", "before_relaxation": {"source": "a guess, made by putting other elements into a known structure and scaling its cell", "space_group": "C2/m", "cell": {"a": 8.128, "b": 14.098, "c": 8.12, "beta": 109.57}, "sites": [["Ba", "2a", 0, 0, 0], ["La", "2d", 0, 0.5, 0.5], ["La", "4g", 0, 0.332, 0], ["La", "4h", 0, 0.1626, 0.5], ["Sb", "4i", 0.2616, 0, 0.7453], ["Sb", "8j", 0.2404, 0.327, 0.7419]]}}, "notes_on_the_results": {"notes": ["The formation energy is relative to bcc Ba, double hcp La and rhombohedral Sb.", "No lower state came from starting with parallel spins."], "on_the_method": {"known_error": "On compounds with a large volume per atom in our tests, it missed measured formation enthalpies by 0.06 eV per atom and volumes by 1.7% on average. Its competing phases and elements may have used any of our builds. Put on one zero, their energies agreed within 0.13 meV per atom in nine of ten, but about one magnetic run in fifty ended in another state."}}, "run_times": {"relaxation_and_ground_state": ["The learned potential PET-MAD, first guess at the structure, which DFT may not use (12 atoms): 9 s on 4 vCPUs (AMD EPYC).", "Our DFT code, r²SCAN+rVV10 single point (12 atoms, 3×3×3 k-mesh, spin-polarised): 22 s on 4 vCPUs (AMD EPYC).", "Our DFT code, r²SCAN+rVV10 single point, 3 runs (12 atoms, 84 k-points, light settings): from 10 s to 14 s (spin-polarised) on 16 vCPUs (AMD EPYC), summing to 36 s.", "Our DFT code, r²SCAN+rVV10 relaxation, 2 runs (12 atoms): 19 s (96 k-points, 5 steps) and 25 s (6×6×6 k-mesh, 4 steps) on 16 vCPUs (AMD EPYC).", "Our DFT code, r²SCAN+rVV10 single point with band energies (12 atoms, 5×5×5 k-mesh, bands at 150 k-points): 25 s on 16 vCPUs (AMD EPYC).", "Our DFT code, r²SCAN+rVV10 single point with density of states (12 atoms, 36 k-points, 288-point k-mesh for the density of states): 23 s on 16 vCPUs (AMD EPYC).", "Our DFT code, r²SCAN+rVV10+SOC single point with density of states (12 atoms, 36 k-points, 288-point k-mesh for the density of states): 54 s on 16 vCPUs (AMD EPYC).", "Together these used 51 vCPU-minutes."]}}